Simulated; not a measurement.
{"series": "Ni(tmeda)(CH3)Cl* (tmeda is tetramethylethylenediamine, C6H16N2), on the clean faces of conductors", "what_changes": "the face", "about": "These values are gathered from the members' own records, and the series may have further members that aren't given here. A pair of members is compared in the methods that have both. The methods disagree on it if two put it in opposite orders, each by more than any stated margin, and it's otherwise too close to tell if one is within that margin. Signs are counted likewise. A percentage is null where the mean size is within the margin. Agreement between methods doesn't show that they're right.", "quantities": [{"quantity": "the energy of Ni(solid) + 7 CH4(g) + 2 NH3(g) + HCl(g) → Ni(tmeda)(CH3)Cl* + 8 H2(g), in eV", "methods_and_checks": ["Plane-wave PAW DFT. rev-vdW-DF2 made the structures and vibrations, from starts that learned potentials proposed, and r²SCAN+rVV10, optB88-vdW and RPBE are single points on those structures. optB88-vdW is close kin to rev-vdW-DF2, so their agreement shows little, and RPBE has no dispersion, so it binds large fragments too weakly. A star marks what is adsorbed. Each fragment is alone in its cell on a clean face, where a film that grows is crowded and rough. Energies are electronic, with no zero-point energy unless they say so. Against 9 binding energies of H, O and small molecules on Ru, Rh and Ir, derived from measurements, the mean absolute error was 0.33 eV (29% of the mean size) in rev-vdW-DF2, 0.49 (43%) in r²SCAN+rVV10, 0.33 (29%) in optB88-vdW and 0.29 (25%) in RPBE. In rev-vdW-DF2, all of them were too strong. RPBE's error is mostly that of NH₃ and two alkanes, which it binds too weakly or not at all. In rev-vdW-DF2, 7 differences between them of over 0.2 eV (0.61 on average) were 25% off, and 100% had the right sign. So rev-vdW-DF2 missed our pass mark (0.2 eV and 25%, with differences under 50% off and 85% right in sign). Trends between faces are barely tested. No measured case had a halogen, a precursor or a large ligand, or was on Mo or a compound. In all 26 whole reactions that were checked against tabulated enthalpies (of metal halides, carbonyls and RuO₄), all four methods put the way from the gaseous precursor to the film too far uphill, by a mean 1.6 to 1.9 eV a molecule (47% to 57% of the mean size). Their spread doesn't show this error, and how it's shared among the steps is unknown."], "members": [{"member": "Ni(111)", "rev-vdW-DF2": 4.34, "r²SCAN+rVV10": 4.46, "optB88-vdW": 4.13, "RPBE": 8.36}, {"member": "NiAl(100)", "rev-vdW-DF2": 2.72, "r²SCAN+rVV10": 3.22, "optB88-vdW": 2.4, "RPBE": 5.92}, {"member": "NiAl(110)", "note": "It is 0.14 eV higher in rev-vdW-DF2 in the lowest pose found with no bond past the usual limit.", "rev-vdW-DF2": 5.05, "r²SCAN+rVV10": 5.59, "optB88-vdW": 4.76, "RPBE": 8.38}, {"member": "Ni₂Al₃(10-11)", "rev-vdW-DF2": 2.29, "r²SCAN+rVV10": 2.81, "optB88-vdW": 1.99, "RPBE": 5.85}], "agreement": {"margin": 0.05, "all methods but RPBE": {"on_each_member's_sign": {"agree": 4, "disagree": 0}, "on_each_pair's_order": {"agree": 6, "disagree": 0}}, "all methods": {"on_each_member's_sign": {"agree": 4, "disagree": 0}, "on_each_pair's_order": {"agree": 5, "disagree": 0, "too_close_to_tell": 1}}, "r²SCAN+rVV10 against rev-vdW-DF2": {"on_each_member's_sign": {"agree": 4, "disagree": 0}, "on_each_pair's_order": {"agree": 6, "disagree": 0}, "mean_difference": 0.42, "mean_absolute_difference_as_percent_of_the_mean_size": 11.7, "mean_absolute_difference_in_changes_between_members_as_percent_of_their_mean_size": 12.9}, "optB88-vdW against rev-vdW-DF2": {"on_each_member's_sign": {"agree": 4, "disagree": 0}, "on_each_pair's_order": {"agree": 6, "disagree": 0}, "mean_difference": -0.28, "mean_absolute_difference_as_percent_of_the_mean_size": 7.8, "mean_absolute_difference_in_changes_between_members_as_percent_of_their_mean_size": 3.4}, "RPBE against rev-vdW-DF2": {"on_each_member's_sign": {"agree": 4, "disagree": 0}, "on_each_pair's_order": {"agree": 5, "disagree": 0, "too_close_to_tell": 1}, "mean_difference": 3.53, "mean_absolute_difference_as_percent_of_the_mean_size": 98.0, "mean_absolute_difference_in_changes_between_members_as_percent_of_their_mean_size": 27.2}}}]}